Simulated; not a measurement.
{"formula": "WO3", "space_group": "P6/mmm", "property": "Raman spectrum", "method": {"name": "harmonic modes at Γ, from force constants, Born charges and Raman tensors by perturbation theory in r²SCAN, with Placzek's formula for a powder's areas at 532 nm and 300 K, off resonance", "program": "The DFT code, with our own scripts for the modes, their symmetries and their areas", "known_error": "In our tests on 40 insulators, half of 110 measured Raman lines were met within 1.4%, and nine in ten within 7%; none of those crystals had an imaginary mode at Γ."}, "notes": ["Strongest means of largest area. Widths aren't calculated, and a narrow line may stand taller.", "Only a few kinds of bond are examined in naming a mode's motion, so it may also stretch others.", "The values leave out spin–orbit coupling."], "caution": "Some of these results are doubtful; see the notes after them.", "values": {"lines_allowed_by_symmetry": 4, "strongest_line_cm-1": null, "strongest_line_percent_of_area": null, "strongest_line_efficiency_1e-9_per_cm_per_sr": null, "total_efficiency_1e-9_per_cm_per_sr": null, "lines": [{"frequency_cm-1": 334, "symmetry": "E1g", "area_percent_of_strongest": null, "kinetic_energy_and_motion": "O 100%"}, {"frequency_cm-1": 341, "symmetry": "E2g", "area_percent_of_strongest": null, "kinetic_energy_and_motion": "O 100%"}, {"frequency_cm-1": 496, "symmetry": "A1g", "area_percent_of_strongest": null, "kinetic_energy_and_motion": "O 100%"}, {"frequency_cm-1": 988, "symmetry": "E2g", "area_percent_of_strongest": null, "kinetic_energy_and_motion": "O 100%; stretches W–O"}], "optical_modes_by_where_symmetry_allows_them": {"Raman": "A1g + E1g + 2E2g", "infrared": "2A2u + 5E1u", "neither Raman nor infrared": "A2g + B1g + 3B1u + 3B2u + 3E2u"}, "mean_electronic_permittivity": 6.72}, "measured": ["Measured on WO3 (P21/c): electronic permittivity 5 (300 K)."], "structure": {"cell": {"a": 7.381, "c": 3.797}, "sites": [["W", "3f", 0.5, 0, 0], ["O", "3g", 0.5, 0, 0.5], ["O", "6l", 0.2142, 0.4284, 0]], "relaxed_in": "r²SCAN", "starting_structure": "a calculated one from the Materials Project"}, "ground_state": {"method": "r²SCAN", "program": "dft", "energy_above_hull_meV_per_atom": 48, "magnetic_order": "none"}, "notes_on_the_results": {"notes": ["By the unsettled areas, the line of largest area, at 496 cm⁻¹ and of symmetry A1g, has an efficiency of 462 × 10⁻⁹ per cm and steradian, and 74% of the area of all the lines. Together, they have 623 × 10⁻⁹ per cm and steradian.", "No strongest line or area counts as a value, since the structure is unstable as calculated.", "In the vibration at 496 cm⁻¹, with the largest move of an atom taken as 0.1 Å, the first-order changes of length include 0.00 to +0.02 Å for W–O (1.90 Å long).", "With a least direct gap of only 1.75 eV in r²SCAN, the Raman strengths are rough, and in our test a gap of 1.2 eV gave ZnO the wrong strongest line. They grow fast as a gap narrows, so any error in the gap shows in them, and a laser of 2.33 eV that is near the real gap, or above it, gives other strengths, by resonance.", "An imaginary frequency means that in r²SCAN the crystal would distort along that vibration. Moving the atoms along the vibration at 313i cm⁻¹ would lower the space group to P6mm.", "An imaginary mode, A2u at 313i cm⁻¹, isn't Raman-active, and so isn't among the lines.", "Its harmonic spectrum, by frozen waves, has a mode of 308i cm⁻¹ at Γ, so the crystal may distort at 0 K, and all of this is for the undistorted structure.", "The remaining notes are on the crystal's structure and ground state.", "The crystal lies 48 meV per atom above another structure of this formula, a measured one (COD 2106293) in space group P-1.", "At its size, the gap in r²SCAN is typically 20 to 40% too narrow, by our tests, and can be under half the real one."]}, "run_times": {"this_property": ["r²SCAN DFPT Γ-point phonons, permittivity and Born charges with their ground state (12 atoms, 112 k-points, 396-point k-mesh for the density and further k-points of its own for the field's response): 42 s on 16 vCPUs (AMD EPYC).", "r²SCAN DFPT Raman tensors and χ⁽²⁾ with their ground state (12 atoms, 54 k-points, 896-point k-mesh for the density and further k-points of its own for the field's response): 2.4 min on 16 vCPUs (AMD EPYC).", "Together these used 49 vCPU-minutes."]}}